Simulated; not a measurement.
{"formula": "Pd5SnSi", "space_group": "P4/mmm", "property": "electron–phonon coupling and superconductivity", "method": {"name": "Harmonic phonons and their coupling to the electrons by linear response in r²SCAN, without spin–orbit coupling, and then the isotropic Eliashberg equations, with an assumed μ* of 0.13, the conventional value (arXiv:cond-mat/9604124), which we take at the phonons' root mean square energy", "program": "dft", "known_error": "In our tests on 39 superconductors it gave 0.3 to 5.5 times the measured transition temperature, and typically 1.3 times, on 20 its λ was typically 1.5 times the value inferred from experiment, and a few metals that hardly superconduct, or don't, got transitions of up to 12 K."}, "notes": ["The mesh of phonons stands for a supercell 12 Å wide. The electrons' smearing of 0.4 eV, with which the phonons were calculated, can hide a weak charge-density wave. For the sums over the Fermi surface, the phonons and their coupling were interpolated onto a much denser mesh.", "A transition temperature of zero means that none was found down to 0.1 K."], "caution": "Some of these results are doubtful; see the notes after them.", "values": {"electron_phonon_coupling_lambda": 0.13, "lambda_by_the_element_that_moves": {"Pd": 0.1, "Sn": 0.02, "Si": 0.01}, "three_lowest_branches_share_of_lambda_percent": 34, "most_strongly_coupled_share_of_the_zone_that_gives_half_of_lambda_percent": 35, "superconducting_temperature_K": 0.0, "superconducting_temperature_at_other_mu_star_K": {"0.10": 0, "0.16": 0}, "superconducting_temperature_anisotropic_K": 0.0, "sommerfeld_coefficient_with_phonon_enhancement_mJ_per_K2_per_mol_of_formula_units": 2.7, "states_of_both_spins_at_fermi_level_per_eV_per_atom": 0.15, "plasma_energy_eV": 3.5, "root_mean_square_fermi_speed_1e6_m_per_s": 0.72, "coupling_weighted_logarithmic_mean_phonon_energy_meV": 13, "coupling_weighted_root_mean_square_phonon_energy_meV": 18, "lambda_times_mean_square_phonon_energy_meV2": 40, "phonon_energy_below_which_half_of_lambda_lies_meV": 13, "highest_phonon_energy_meV": 44}, "structure": {"cell": {"a": 3.972, "c": 6.944}, "sites": [["Pd", "1a", 0, 0, 0], ["Pd", "4i", 0, 0.5, 0.2957], ["Sn", "1c", 0.5, 0.5, 0], ["Si", "1b", 0, 0, 0.5]], "relaxed_in": "r²SCAN", "starting_structure": "a calculated one from the Materials Project"}, "ground_state": {"method": "r²SCAN", "program": "dft", "energy_above_hull_meV_per_atom": 0, "magnetic_order": "none"}, "notes_on_the_results": {"notes": ["With an eighth of the points on the mesh for the Fermi surface, λ comes out 1% lower. The full mesh's density of states is within 3% of the converged one. The phonons' own mesh wasn't refined. At q = (0.5, 0, 0), q = (0.5, 0, 0.5), q = (0.5, 0.5, 0) and q = (0.5, 0.5, 0.5) in the reciprocal axes of the cell that is given, where a distortion would double the primitive cell, the phonons are merely interpolated, so an instability there could be missed."]}, "run_times": {"this_property": ["r²SCAN single point, 2 runs (7 atoms): 7 s (96 k-points) and 16 s (810 k-points) on 4 vCPUs (AMD EPYC).", "r²SCAN relaxation (7 atoms, 384 k-points, 2 steps): 13 s on 4 vCPUs (AMD EPYC).", "r²SCAN DFPT electron–phonon coupling with its ground state, Boltzmann resistivity and Eliashberg equations (7 atoms, 486 k-points, 18-point q-mesh, 9,216-point fine k- and q-mesh): 6.8 min on 60 vCPUs (Intel Xeon).", "Together these used 6.8 vCPU-hours."]}}